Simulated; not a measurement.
{"formula": "SiC", "space_group": "P6_3mc", "property": "dielectric response", "method": {"name": "r²SCAN perturbation theory, at 0 K", "program": "our DFT code", "known_error": "In our tests against measurements, in r²SCAN, electronic permittivities of main-group and closed-shell compounds were typically 4% too high (65 crystals), and static ones under 20 were 4% off (85, mostly measured at room temperature)."}, "notes": ["The indices and the reflectance, at normal incidence, hold well below the gap and above the vibrations, and the polarisability is by Clausius and Mossotti's relation. A single permittivity is a mean over directions, and the single index and the reflectance follow from the mean electronic permittivity. The principal indices are listed lowest first, and the birefringence is their spread.", "Tensors have x along a and y in the plane of a and b, and a Born tensor is that of the atom at its site's listed position, with a row for each direction of the field. An element's sites are numbered in the structure's order.", "The listed frequencies are harmonic, at Γ and transverse, with each degenerate set given once. Stability away from Γ wasn't calculated.", "The static permittivity is for a cell that keeps its shape, so it leaves out any part from a piezoelectric strain.", "The remaining notes are on the crystal's structure and ground state.", "A crystal with this formula and space group has been made, but this one began from another, predicted structure, and needn't have the same arrangement of atoms.", "The gap in r²SCAN is typically 20 to 30% too narrow, by our tests."], "caution": "The crystal's structure or ground state is in some doubt; see the notes after the results.", "values": {"static_permittivity": 9.96, "electronic_permittivity": 6.62, "ionic_permittivity": 3.34, "refractive_index": 2.57, "principal_refractive_indices": [2.556, 2.556, 2.606], "birefringence": 0.05, "reflectance_below_the_gap": 0.194, "electronic_polarisability_Å3_per_formula_unit": 3.22, "static_permittivity_tensor": [[9.75, 0, 0], [0, 9.75, 0], [0, 0, 10.4]], "electronic_permittivity_tensor": [[6.53, 0, 0], [0, 6.53, 0], [0, 0, 6.79]], "born_charges_e": [{"site": "Si1", "mean": 2.78, "tensor": [[2.7, 0, 0], [0, 2.7, 0], [0, 0, 2.93]]}, {"site": "Si2", "mean": 2.68, "tensor": [[2.7, 0, 0], [0, 2.7, 0], [0, 0, 2.65]]}, {"site": "C1", "mean": -2.73, "tensor": [[-2.68, 0, 0], [0, -2.68, 0], [0, 0, -2.83]]}, {"site": "C2", "mean": -2.73, "tensor": [[-2.72, 0, 0], [0, -2.72, 0], [0, 0, -2.76]]}], "infrared_active_frequencies_cm-1": [271, 613, 769, 786, 801, 845], "permittivity_that_each_adds": [0.0, 0.0, 0.0, 1.18, 2.14, 0.0], "other_optical_frequencies_cm-1": [200, 207, 404, 412, 779, 788, 920, 929], "highest_polar_longitudinal_frequency_cm-1": 978}, "measured": ["Measured: electronic permittivity 6.78 (4H, along c).", "Measured: electronic permittivity 6.56 (4H, in the basal plane).", "Measured on SiC (3-layer polytype, F-43m): highest zone-centre phonon 795 cm⁻¹ (Raman).", "Measured on SiC (3C (zinc blende), F-43m): highest zone-centre phonon 797.5 cm⁻¹ (292 K, FTIR reflectance).", "Measured: refractive index 2.7 (4H).", "Measured: refractive index 2.6 (4H).", "Measured on SiC (4-layer polytype, P63mc): size of the birefringence 0.0543 (doped, at 584 nm, interference fringes in a prism).", "Measured: static permittivity 9.7 (4H, 300 K).", "Measured: static permittivity 10 (4H, 298 K, undoped).", "Measured on SiC (3C, F-43m): zone-centre LO phonon 972.7 cm⁻¹ (zero-pressure intercept of fit to pressure data, Raman scattering).", "Measured on SiC (β, F-43m): zone-centre LO phonon 970 cm⁻¹.", "Measured on SiC (phase not stated): zone-centre LO phonon 970 cm⁻¹ (infrared lattice spectrum)."], "structure": {"cell": {"a": 3.078, "c": 10.076}, "sites": [["Si", "2a", 0, 0, 0], ["Si", "2b", "1/3", "2/3", 0.25], ["C", "2a", 0, 0, 0.1874], ["C", "2b", "1/3", "2/3", 0.4381]], "relaxed_in": "r²SCAN", "starting_structure": "a calculated one from the Alexandria database"}, "ground_state": {"method": "r²SCAN", "program": "our DFT code", "energy_above_hull_meV_per_atom": 0, "magnetic_order": "none"}, "notes_on_the_results": {"notes": ["Of the 3.34 that the ions add to the mean permittivity, 2.14 comes from the vibration at 801 cm⁻¹ (kinetic energy 70% C and 30% Si) and 1.18 from that at 786 cm⁻¹ (70% C and 30% Si). The polar vibrations' mean frequency, weighted by what each adds and taken over inverse squares, is 795 cm⁻¹.", "The lowest optical vibration's kinetic energy is 72% Si and 28% C, and the highest one's 76% C and 24% Si.", "The remaining notes are on the crystal's structure and ground state.", "Another structure of this formula is level with the crystal within the error of its estimate. The estimate rests on a stored DFT result in VASP's r²SCAN, shifted by a fit to the scale of our DFT code's r²SCAN. Only the shift depends on a structure that a learned potential relaxed."]}, "run_times": {"this_property": ["Our DFT code, r²SCAN DFPT Γ-point phonons, permittivity and Born charges with their ground state (8 atoms, 192 k-points, 256-point k-mesh for the field's response in a reduced basis): 58 s on 16 vCPUs (AMD EPYC)."]}}